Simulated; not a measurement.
{"formula": "K2ThRe2N6", "space_group": "C2/m", "property": "Bader charges", "method": {"name": "r²SCAN, with Bader's analysis of the density", "program": "our DFT code", "known_error": "In our tests on over 100 crystals, our DFT code's and VASP's mean charges of an element differed by 0.01 e in the median, and by about 0.3 e at most, in perchlorates, where our DFT code's match a calculation with all the electrons."}, "notes": ["A Bader charge is not an oxidation state: in a salt it's usually smaller, and in an alloy it also counts how the atoms share the space.", "Our own script averages the atoms' charges, and gives any maximum of the density on a bond between two like atoms of a non-metal or metalloid to those atoms.", "The values leave out spin–orbit coupling.", "The remaining notes are on the crystal's structure and ground state.", "The gap in r²SCAN is typically 20 to 30% too narrow, by our tests."], "structure": {"cell": {"a": 10.8, "b": 6.239, "c": 7.373, "beta": 122.57}, "sites": [["K", "4i", 0.2064, 0, 0.6778], ["Th", "2a", 0, 0, 0], ["Re", "4i", 0.4564, 0, 0.2917], ["N", "4i", 0.2631, 0, 0.1524], ["N", "8j", 0.0336, 0.2615, 0.2626]], "relaxed_in": "r²SCAN", "starting_structure": "a calculated one from the Alexandria database"}, "values": {"mean_charges_e": {"K": 0.84, "Th": 2.67, "Re": 1.8, "N": -1.32}, "mean_basin_volumes_Å3": {"K": 20.4, "Th": 19.4, "Re": 16.5, "N": 19.3}}, "ground_state": {"method": "r²SCAN", "program": "our DFT code", "energy_above_hull_meV_per_atom": 44, "magnetic_order": "none"}, "run_times": {"this_property": ["Our DFT code, r²SCAN single point with Bader charges (11 atoms, 180 k-points): 32 s on 4 vCPUs (Intel Xeon)."]}}